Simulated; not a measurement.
{"formula": "Ag3BiO3", "space_group": "I4_1", "property": "point defect", "of": {"defect": "Sn on Bi's site", "site": ["Bi", "8b", 0.0986, 0.7783, 0.6299]}, "method": {"name": "r²SCAN supercell at one k-point, searched from several starting structures in PBEsol, relaxed in VASP, given its energies by single points in our DFT code, corrected for its size, and set against HSE06's band edges", "program": "VASP 6.6.1 for the supercells' structures, with our DFT code for their energies, our DFT code for the band edges and the permittivity, and pydefect 0.10.1 for the correction", "known_error": "Twenty donors' levels were 0.15 eV from measured ones on average, but the seven deeper than 0.1 eV were 0.4 off and the worst 1.4; formation energies were 0.5 eV off for Schottky and Frenkel pairs, nearly all in halides, and a like calculation of neutral oxygen vacancies was 0.8 eV off. All those tests but the oxygen vacancies' had VASP's energies for the supercells, and not our DFT code's. The cells weren't relaxed again in our DFT code, which would usually change the energies only slightly. A capture's relaxation and emission peak are more sensitive to that."}, "notes": ["Only the nearest neighbours are listed, so longer bonds may be left out. In such a compound of Bi, HSE06's gap may be too wide as well as too narrow, and the levels' depths err with it. The edges' error also passes into the formation energies of charged states, and of those with a shallow or localised carrier.", "The remaining notes are on the crystal's structure and ground state.", "r²SCAN puts Cu's and Ag's filled d levels too high, so such a compound's gap is typically 0.8 to 1.5 eV too narrow, and can close."], "caution": "Some of these results are doubtful; see the notes after them.", "values": {"host_band_gap_eV": 2.62, "stable_charges": [1, -1], "transition_levels": [{"charges": "+1/-1", "above_valence_band_eV": 1.55, "below_conduction_band_eV": 1.07}], "formation_energy_with_fermi_level_at_valence_band_top_eV": {"+1": 0.57, "0": 2.25, "-1": 3.67}, "formation_energy_with_fermi_level_in_mid_gap_eV": 1.88, "growth_for_these_energies": {"chemical_potentials_from_elements_at_0_K_eV": {"Sn": -4.77, "Bi": -2.45}, "in_equilibrium_with": ["solid Bi₂O₃ from the Materials Project", "solid Ag₅BiO₄ from the Materials Project", "solid Ag₃O from the Materials Project", "solid Bi₂Sn₂O₇ from OQMD"]}, "capture_of_a_carrier": {"charge_before": -1, "captures": "hole", "zero_phonon_line_eV": 1.43, "relaxation_energy_eV": 0.48, "mean_phonon_energy_meV": 30, "huang_rhys_factor": 16.0, "classical_barrier_to_nonradiative_capture_eV": 0.48, "emission_peak_if_radiative_eV": 0.95, "emission_width_at_300_K_eV": 0.39}}, "structure": {"cell": {"a": 14.276, "c": 8.783}, "sites": [["Ag", "8b", 0.0001, 0.2295, 0], ["Ag", "8b", 0.0263, 0.5886, 0.1168], ["Ag", "8b", 0.054, 0.4095, 0.7849], ["Ag", "8b", 0.0595, 0.9169, 0.2253], ["Ag", "8b", 0.1449, 0.1965, 0.7666], ["Ag", "8b", 0.1492, 0.7158, 0.2464], ["Bi", "8b", 0.0986, 0.7783, 0.6299], ["Bi", "8b", 0.0994, 0.2716, 0.3777], ["O", "8b", 0.0376, 0.9075, 0.6637], ["O", "8b", 0.0354, 0.3994, 0.3377], ["O", "8b", 0.0443, 0.2822, 0.6525], ["O", "8b", 0.0429, 0.7945, 0.3617], ["O", "8b", 0.1254, 0.245, 0.1317], ["O", "8b", 0.1277, 0.7558, 0.8762]], "relaxed_in": "r²SCAN", "starting_structure": "a measured one from the Crystallography Open Database"}, "ground_state": {"method": "r²SCAN", "program": "our DFT code", "energy_above_hull_meV_per_atom": 3, "magnetic_order": "none"}, "notes_on_the_results": {"notes": ["Charges from +1 to −1 were calculated, in a supercell of 112 atoms whose images lie 11.0 Å apart. There, at one mean-value k-point, away from Γ, VASP relaxed ten defect structures with PBEsol, and then, with r²SCAN, the best at each charge that the defect held. A relaxation stops, often at its first step in the second functional, once it is predicted to gain under 4 meV more in the first or 8 meV in the second, and that gain is counted. One that runs out of steps may have up to 50 meV left. The size correction (after Kumagai and Oba) uses a static permittivity of 15.0 to 17.0 by axis. Of two sites it is on the one that is lowest at a charge of −1, by 0.10 eV in PBEsol. Its other charges were started only there, and on another site its levels may differ.", "Aligned by the mean electrostatic potential, HSE06's valence-band top lies 0.59 eV below r²SCAN's, and its conduction-band bottom 0.18 eV above r²SCAN's, whose gap is 1.85 eV with the supercell's settings. These values leave out spin–orbit coupling, which narrows the ground state's gap by 0.08 eV. Unless it is said below, a deep level stays put while those edges move, so its depth changes by that edge's shift.", "The formation energies and levels are from single points in our DFT code with r²SCAN, at the same k-point, on the structures that VASP relaxed: the perfect cell's and the defect's at charges of +1, 0 and −1. The elements' energies are our DFT code's too, as the chemical potentials are. The structures, the spins, the orbitals that decide which states count and the relaxation that follows a capture are VASP's. So are r²SCAN's own gap and band edges above.", "The level (+1/−1) takes more than one electron at once (negative U), and there the charge 0 lies 0.12 eV higher.", "At a charge of −1, it has 4 O at 2.03 to 2.49 Å, where Bi had 4 O at 2.06 to 2.50 Å. At a charge of +1, it has 5 O at 1.97 to 2.13 Å, where Bi had 4 O at 2.06 to 2.50 Å, and lies 0.3 Å off the site.", "By these energies the crystal can't form from O₂ at 1000 K and 1 bar (−1.10 eV for O), so, of the growths that its competing phases allow, the one that needs the least of that gas is taken, whether or not it is the best. These energies put the crystal 3 meV per atom above its competing phases of other formulas, which is within the functional's error, so it is taken as level with them, which narrows the chemical potentials' range or fixes them.", "At a charge of −1 the defect can capture a hole from the valence-band top, which frees 1.43 eV. The atoms then move, by 5.8 amu^½ Å in mass-weighted distance, and give 0.48 eV to phonons, so the emission peaks at 0.95 eV. Of that relaxation, 0.11 eV is the correction for the cell's size, mostly for the ions' polarisation beyond it. The motion and its forces are only those within the cell. By the forces that set off that motion, the phonons' mean energy is 30 meV, and so the Huang–Rhys factor is 16. That makes the band 0.28 eV wide at half its height in the cold, and 0.39 eV at 300 K. The two states' parabolas cross 0.48 eV up, which is the classical barrier to capture without light. Any error in HSE06's gap passes into these energies. This capture is at the level (0/−1), 1.43 eV above the valence-band top and 1.19 eV below the conduction-band bottom. That isn't among the levels above, since the state at a charge of 0 misses being stable by 0.12 eV where it comes nearest. In that state, with one unpaired electron and 37% of the atoms' spin on one Sn and one O, it has 5 O at 2.00 to 2.33 Å, where Bi had 4 O at 2.06 to 2.50 Å. Stiff modes rule the phonons' mean energy, so the Huang–Rhys factor is a lower bound. In our tests in GaN, this method's emission peaks were 0.15 to 0.9 eV too low."]}, "run_times": {"this_property": ["Our DFT code, HSE06 single point with band energies (56 atoms, 2×2×2 k-mesh, bands at 2 k-points): 8.8 min on 32 vCPUs (Intel Xeon).", "Our DFT code, r²SCAN single point with band energies (56 atoms, 24 k-points, bands at 4 k-points): 39 s on 16 vCPUs (Intel Xeon).", "Our DFT code, r²SCAN DFPT Γ-point phonons, permittivity and Born charges with their ground state (56 atoms, 3×3×3 k-mesh, further k-points of its own for the field's response): 21 min on 16 vCPUs (Intel Xeon).", "pydefect, finite-size charge corrections, 10 runs: 2 to 4 s each on 4 vCPUs, summing to 25 s.", "Our DFT code, r²SCAN single point, 4 runs (112 atoms, 1 k-point): from 2.6 min to 4.1 min (spin-polarised) on 4 vCPUs (Intel Xeon), summing to 13 min.", "Its runs, timed or not, include those on the perfect crystal, and any on an element, but not those behind its hull of competing phases."]}}